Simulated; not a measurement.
{"formula": "La2ZnSn", "space_group": "P4/mmm", "property": "Mössbauer parameters", "of": {"nucleus": "119Sn"}, "method": {"name": "r²SCAN", "program": "dft", "known_error": "In our tests its isomer shifts missed 27 measured ones by 0.12 mm/s on average, and its splittings were typically a quarter off, and too large for tin(II)."}, "notes": ["The parameters are for atoms at rest. Velocities are for the γ ray of 23.87 keV. The splitting has the sign of eQVzz, for the excited level's tabulated quadrupole moment Q of −132 mb (Stone, IAEA, INDC(NDS)-0833, 2021).", "The isomer shift is against CaSnO₃ or SnO₂, from the density at the nucleus by a straight line that is fitted to the measured shifts of 27 sites. How well it ranks similar crystals hasn't been tested.", "Spin–orbit coupling is left out, which can move the gradients at and beside Sn. In our tests it moved some heavy elements' by next to nothing, and Bi's in Bi₂Se₃ by over half."], "structure": {"cell": {"a": 5.261, "c": 4.179}, "sites": [["La", "2e", 0, 0.5, 0.5], ["Zn", "1a", 0, 0, 0], ["Sn", "1c", 0.5, 0.5, 0]], "relaxed_in": "r²SCAN", "starting_structure": "a calculated one from the Alexandria database"}, "values": {"sites": {"Sn": {"isomer_shift_mm_per_s": 2.0, "quadrupole_splitting_mm_per_s": 0.62, "Vzz_1e21_V_per_m2": -7.42, "asymmetry": 0, "Vzz_axis": "along c"}}}, "ground_state": {"method": "r²SCAN", "program": "dft", "energy_above_hull_meV_per_atom": 104, "magnetic_order": "none"}, "notes_on_the_results": {"notes": ["By Löwdin's projections, Sn's valence shell holds 1.40 s and 3.11 p electrons, of which the p orbital along the axis of Vzz holds 1.02 electrons, and the two across it 1.05 each on average. These counts move charge from anions to cations, so they compare only between sites with like neighbours, and to about 0.03 electron. In our tests an imbalance of under 0.2 electron followed the gradient poorly. In a few test crystals an s electron was worth about +3.6 mm/s of shift, and a p electron −0.4."]}, "run_times": {"this_property": ["r²SCAN single point with electric field gradients (4 atoms, 8,550 k-points): 9 s on 16 vCPUs (AMD EPYC).", "r²SCAN single point with electric field gradients (4 atoms, 3,380 k-points): 52 s on 4 vCPUs (Intel Xeon).", "r²SCAN single point (4 atoms, 1,782 k-points): 28 s on 4 vCPUs (Intel Xeon).", "Together these used 7.7 vCPU-minutes."]}}